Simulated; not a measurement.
{"formula": "K2As3", "space_group": "Fmmm", "property": "spin–orbit splittings at the band edges", "method": {"name": "r²SCAN with spin–orbit coupling", "program": "dft", "known_error": "In our tests on 11 semiconductors with no atom heavier than tellurium, r²SCAN's split-off energies were typically 5% under the measured ones (in Carrier and Wei, arXiv:cond-mat/0403409), while its gaps are usually too narrow, and its spin splittings have had only one test against measurement (Sakano et al., arXiv:1205.3005)."}, "notes": ["The bands, and so the gap, were made self-consistent with spin–orbit coupling, with no atom moved.", "The crystal has an inversion, which with time reversal keeps every level twofold, so no band's spins are split.", "Coordinates of k are in the reciprocal axes of the conventional cell."], "caution": "The crystal's structure or ground state is in some doubt; see the notes after the results.", "values": {"r²SCAN_gap_without_the_coupling_eV": 0.63, "r²SCAN_gap_with_the_coupling_eV": 0.62, "valence_top_at": "zone-boundary point k = (0, 1, 0)", "conduction_bottom_at": "near k = (0.17, 1, 0)", "valence_spin_splitting_meV": 0, "valence_spin_splitting_coefficient_α_eV_Å": 0, "conduction_spin_splitting_meV": 0, "conduction_spin_splitting_coefficient_α_eV_Å": 0}, "structure": {"cell": {"a": 8.597, "b": 9.781, "c": 14.655}, "sites": [["K", "8f", 0.25, 0.25, 0.25], ["K", "8h", 0, 0.2457, 0], ["As", "8i", 0, 0, 0.3366], ["As", "16n", 0.2411, 0, 0.4185]], "relaxed_in": "r²SCAN+rVV10", "starting_structure": "a calculated one, made by putting other elements into a structure from the Materials Project or the Crystallography Open Database and relaxing it with the learned potential PET-OMat"}, "ground_state": {"method": "r²SCAN+rVV10", "program": "dft", "energy_above_hull_meV_per_atom": 0, "magnetic_order": "none"}, "notes_on_the_results": {"notes": ["Without the coupling, neither edge is a threefold level that lies clear of the other bands, so no split-off energy is given.", "The remaining notes are on the crystal's structure and ground state.", "At its size, the gap in r²SCAN+rVV10 is typically 20 to 40% too narrow, by our tests, and can be under half the real one."]}, "run_times": {"this_property": ["r²SCAN single point, 2 runs (10 atoms): 9 s (32 k-points) and 18 s (147 k-points) on 4 vCPUs (Intel Xeon).", "r²SCAN single point with band energies (10 atoms, 75 k-points, bands at 73 k-points): 10 s on 16 vCPUs (Intel Xeon).", "r²SCAN single point with band energies (10 atoms, 75 k-points, bands at 20 k-points): 14 s on 4 vCPUs (Intel Xeon).", "r²SCAN+SOC single point with band energies (10 atoms, 45 k-points, with a search for the band edges over many further k-points): 17 s on 16 vCPUs (Intel Xeon).", "Together these used 9.9 vCPU-minutes."]}}